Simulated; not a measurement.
{"formula": "Zr5Co4Ru", "space_group": "P4/mmm", "property": "electric field gradients and quadrupole couplings", "method": {"name": "r²SCAN", "program": "dft", "known_error": "In our tests on 74 crystals, none a known magnet or with a U, 83 quadrupole couplings lay typically 10% from the measured ones, but small ones can be far off, and in four salts with nearly degenerate d orbitals Fe's Mössbauer splittings were mostly 1.6 to 3 times too large."}, "notes": ["The gradients are for atoms at rest. Vzz is the tensor's principal value of largest size. A coupling is the size of eQVzz/h, for the isotope's tabulated quadrupole moment Q (Stone, IAEA, INDC(NDS)-0833, 2021). A site's number counts its element's sites in the structure's order.", "The gradients are those of the magnetic state, whose order, uneven filling of the orbitals or slight distortion can give a site a gradient or an asymmetry that the structure's symmetry forbids. Where it makes a site's atoms differ, the largest is given. An NQR line leaves out the hyperfine field of that order, which would split it.", "The remaining notes are on the crystal's structure and ground state.", "r²SCAN puts the magnetic metals Cr, Fe and Co too low in energy beside many of their compounds, so one that has been made can seem unstable, most of all where that element is among its competing phases.", "r²SCAN can give a metal moments that are too large, or that the real one lacks, and can choose the wrong order."], "caution": "Some of these results are doubtful; see the notes after them.", "structure": {"cell": {"a": 3.22, "c": 16.101}, "sites": [["Zr", "1a", 0, 0, 0], ["Zr", "2g", 0, 0, 0.199], ["Zr", "2g", 0, 0, 0.3977], ["Co", "2h", 0.5, 0.5, 0.0991], ["Co", "2h", 0.5, 0.5, 0.2987], ["Ru", "1d", 0.5, 0.5, 0.5]], "relaxed_in": "r²SCAN", "starting_structure": "a calculated one from the Alexandria database"}, "values": {"sites": {"Zr1": {"Vzz_1e21_V_per_m2": 0.22, "asymmetry": 0.0, "isotope": "91Zr", "quadrupole_coupling_size_MHz": 0.951, "highest_NQR_line_MHz": 0.285}, "Zr2": {"Vzz_1e21_V_per_m2": -0.16, "asymmetry": 0.0, "isotope": "91Zr", "quadrupole_coupling_size_MHz": 0.695, "highest_NQR_line_MHz": 0.209}, "Zr3": {"Vzz_1e21_V_per_m2": 0.25, "asymmetry": 0.0, "isotope": "91Zr", "quadrupole_coupling_size_MHz": 1.05, "highest_NQR_line_MHz": 0.314}, "Co1": {"Vzz_1e21_V_per_m2": -0.12, "asymmetry": 0.0, "Vzz_axis": "along c", "isotope": "59Co", "quadrupole_coupling_size_MHz": 1.23, "highest_NQR_line_MHz": 0.263}, "Co2": {"Vzz_1e21_V_per_m2": 0.31, "asymmetry": 0.0, "Vzz_axis": "along c", "isotope": "59Co", "quadrupole_coupling_size_MHz": 3.18, "highest_NQR_line_MHz": 0.681}, "Ru": {"Vzz_1e21_V_per_m2": 0.54, "asymmetry": 0.0, "isotope": "101Ru", "quadrupole_coupling_size_MHz": 5.95, "highest_NQR_line_MHz": 1.79}}}, "ground_state": {"method": "r²SCAN", "program": "dft", "energy_above_hull_meV_per_atom": 4, "magnetic_order": "ferromagnetic"}, "notes_on_the_results": {"notes": ["At Co1, a coarser mesh of k-points changes the gradient by 13%.", "At Co2, a coarser mesh of k-points changes the gradient by 6%.", "By Löwdin's projections, Co1's d orbitals hold 7.76 electrons, and dxy + dx²−y² − (dxz + dyz)/2 − dz² is 0.00, with z along the axis of Vzz; Co2's d orbitals hold 7.76 electrons, and dxy + dx²−y² − (dxz + dyz)/2 − dz² is −0.01, with z along the axis of Vzz. These counts move charge from anions to cations, so they compare only between sites with like neighbours, and to about 0.03 electron. A positive imbalance makes Vzz more positive, but uneven p orbitals, which aren't counted, often outweigh it.", "At Zr1, Zr2, Zr3 and Ru, a coarser mesh of k-points may change the gradient by up to a quarter, or by 0.04 × 10²¹ V/m² where it is small."]}, "run_times": {"this_property": ["r²SCAN single point with electric field gradients, 2 runs (10 atoms, spin-polarised): 35 s (1,176 k-points) and 55 s (2,400 k-points) on 16 vCPUs (AMD EPYC).", "r²SCAN single point (10 atoms, 512 k-points, spin-polarised): 1.8 min on 4 vCPUs (Intel Xeon).", "Together these used 31 vCPU-minutes."]}}